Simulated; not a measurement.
{"property": "capture of carriers at a defect's level", "host": "silicon", "formula": "Si", "space_group": "Fd-3m", "defect": "an interstitial Y", "symbol": "Y_i", "level": "(+2/+1)", "series": ["Capture at the levels of Y_i in silicon", "Capture at the (+2/+1) level of Y_i in silicon, alone and with a neighbouring defect", "Capture at the (+2/+1) level of interstitials in silicon", "Capture at the (+2/+1) level of interstitial Y, in several hosts"], "method": "Every value is calculated by DFT, and not measured, in our plane-wave PAW DFT code. Each is under its method's name: the screened hybrid HSE06; DD-r²SCAN, which is r²SCAN with a share of 1/ε∞ = 0.089 of unscreened exact exchange; the middle-range hybrid HISS; or plain r²SCAN, whose gap is too narrow. The cell has 216 sites, on r²SCAN's lattice, with a shifted 2×2×2 k-mesh and smooth cutoffs centred on 300 eV (HSE06, DD-r²SCAN, HISS and r²SCAN). Each charge's start came from a search of many sites, shapes and spins in r²SCAN and HSE06. HSE06 relaxed those starts. To find two states that a downhill path joins, one charge's structure is then given the other charge and relaxed. Each method relaxed both states at those spins, and followed each along the line through the minima, with closed shells kept unpolarised. Lower electronic states were searched for at both minima's structures, and not at the other points. The points take a looser SCF tolerance than the default, which moved a test's energy by under 0.2 meV. Where the carrier leaves its orbital on the defect, the difference of the two curves is extended as a straight line. Levels have Kumagai and Oba's correction (Phys. Rev. B 89, 195205), and count from that method's own band edges. Cross-sections follow Alkauskas, Yan and Van de Walle (Phys. Rev. B 90, 075202), on each method's anharmonic curves. All take HSE06's electron–phonon coupling with the bands within 26 meV of the edge, uncorrected for the cell's charge, and a point charge's Sommerfeld factor at HSE06's harmonic mean mass. That analysis is by our own code. There is no spin–orbit coupling, dispersion term, vibrational entropy or narrowing of the gap by vibrations.", "lab_check": {"result": "This kind missed most of the marks that were set before it was compared with measurements. Only its levels passed. The figures are HSE06's, mostly for Si, Ge and GaN, and no gate oxide or silicon nitride was checked.", "levels": "Passed in HSE06 and DD-r²SCAN, and missed in the other two. 55 of 57 were found, and missed by 0.13 eV on average (10% of the gap), and by up to 0.67. DD-r²SCAN's missed by 0.13, HISS's by 0.18 and r²SCAN's by 0.28. Differences within a host missed by 0.14 eV, which is 90% of their mean size, though those over 0.2 eV had the right sign in 93% of pairs. The only three in oxides (Ga₂O₃ and ZnO) were all about 0.4 eV too shallow (34 to 71% of their depth). HSE06's gaps of GaN and AlN are 8% too narrow, and the other hybrids' 5 to 16% too wide. Oxides' gaps may be further off.", "relaxation_energies": "Missed. 20 were too large by 0.17 eV on average (53% of the measured mean), as an offset and not a factor, and the other hybrids' were larger still. In GaN about 0.07 eV of that comes from how the measured ones are defined. Changes within a host were good to 28%, and those over 0.1 eV had the right sign in 96% of pairs. Ten phonon energies were 37% too low, largely as they leave out the ions beyond the cell.", "light": "Missed. All 16 energies were too low, by 0.45 eV on average (17%; DD-r²SCAN's missed by 12% and HISS's by 11%) and by up to 1.3 in ZnO, though changes over 0.2 eV within a host all had the right sign. Ten widths in GaN were within 11% on average, but their order was unreliable.", "cross_sections": "Missed badly. 30 of 44 got a value. The 16 that release under three times their relaxation energy were off by a median factor of 10, and by up to 10⁵. The other 14 were off by a median factor of about 6,000, and by up to 10¹⁰ or more, nearly all too low, as were all 7 at attractive centres.", "barriers": "Missed. The cross-sections' own had a value for only 11, which missed by 0.02 eV on average, or as much as their size. Of the 16 classical barriers on the curves, 8 were under 0.1 eV, and the rest were 0.12 to 2.3 eV. So a high barrier or a small cross-section here doesn't show that the real capture is slow."}, "known_error": "A random sample, of 69 levels of 25 defects, was repeated in HSE06 in a cell about twice as large, at one k-point. In gaps over 2 eV the levels moved by 0.3% of the gap on average, the relaxation energies by 1.5% of their mean and the barriers by 5% of theirs. In narrower gaps those were 1.3%, 7% and 27%, the last mostly in a few cases. Cross-sections typically moved under twofold, but at worst by over 10⁵ (in Ge). By the later, fuller set of those repeats, about one in nine distances between the minima, and one in seven Huang–Rhys factors, moved by 10% or more. Searching 26 crossings in all coordinates changed their barriers by about 20% of their mean, and lowered 5 by over 0.1 eV. In a small cell, VASP's HSE06 repeated 172 sums of the two relaxation energies to 0.3% of their mean in the wider gaps, and to 0.5% in the narrower. In one more it ended in another electronic state, and was 55% higher. A barrier that rests on an extended curve is rough. Searching 47 defects again, with three times the random moves, found a state that was over 0.1 eV lower at 5 of their 154 stable charges (3%), all in oxides.", "definitions": "Q is the mass-weighted distance along the straight line from the higher charge's minimum (x = 0) to the lower's (x = 1). A charge's relaxation energy is its energy at the other's structure above its own minimum. Its phonon energy is from the cell's curvature along Q about that minimum, and its Huang–Rhys factor counts the phonons in its relaxation. A barrier on the curves is the least classical energy at which the two states meet, with the carrier at its band's edge. Tunnelling or a crossing off the line can make a real activation energy far lower, and a repulsive centre's field adds to it. Marcus's is (released − λ)²/4λ, for the mean relaxation energy λ, where the two are within twofold. A capture is inverted if it releases more than the final charge's relaxation energy. Light's energies are vertical ones, between the level and that band's edge. They're given where they lie in the gap and both charges keep the carrier on the defect, and don't show that it glows. A width is at half height, for a Gaussian. It takes one vibration along the line for all those in the cell, and so is narrower than they would give wherever soft and stiff ones both take part. A cross-section is for direct capture by many phonons alone, into one final structure, and is the coefficient over √(3kT/m), with the density-of-states mass. It leaves out capture through excited or hydrogen-like states, other vibrations, Auger capture and light, so a real one can be far larger. The carrier is taken to be in its band, though many oxides trap holes by themselves. A host's atom between the sites, with an empty site beside it, has sometimes just swung aside by about 1 Å, with its bonds whole. A small v is a vacancy.", "notes_with_values_in_HSE06_unless_they_name_another_method": ["Some of these results are doubtful; see the notes after them."], "band_gap_eV": {"HSE06": 1.14, "DD-r²SCAN": 1.15, "HISS": 1.42, "r²SCAN": 0.77}, "level_above_valence_band_eV": {"HSE06": 0.61, "DD-r²SCAN": 0.56, "HISS": 0.85, "r²SCAN": 0.32}, "distance_between_the_minima_u½Å": {"HSE06": 0.89, "DD-r²SCAN": 0.92, "HISS": 0.88, "r²SCAN": 0.85}, "longest_move_of_an_atom_Å": {"HSE06": 0.06, "DD-r²SCAN": 0.06, "HISS": 0.06, "r²SCAN": 0.06}, "states": [{"charge": 2, "net_spin_μB": 1, "structure_in_HSE06": "One Y lies between the sites, with 10 Si at 2.55 to 2.87 Å.", "relaxation_energy_eV": {"HSE06": 0.06, "DD-r²SCAN": 0.07, "HISS": 0.07, "r²SCAN": 0.06}, "phonon_energy_meV": {"HSE06": 27, "DD-r²SCAN": 26, "HISS": 28, "r²SCAN": 26}, "Huang_Rhys_factor": {"HSE06": 2.4, "DD-r²SCAN": 2.6, "HISS": 2.6, "r²SCAN": 2.2}}, {"charge": 1, "net_spin_μB": 2, "structure_in_HSE06": "One Y lies between the sites, with 10 Si at 2.57 to 2.86 Å.", "relaxation_energy_eV": {"HSE06": 0.06, "DD-r²SCAN": 0.06, "HISS": 0.07, "r²SCAN": 0.05}, "phonon_energy_meV": {"HSE06": 26, "DD-r²SCAN": 25, "HISS": 27, "r²SCAN": 25}, "Huang_Rhys_factor": {"HSE06": 2.3, "DD-r²SCAN": 2.5, "HISS": 2.4, "r²SCAN": 2.1}}], "electron_capture": {"reaction": "Y_i(+2) + e⁻ → Y_i(+1)", "centre": "attractive", "energy_released_eV": {"HSE06": 0.53, "DD-r²SCAN": 0.59, "HISS": 0.57, "r²SCAN": 0.45}, "barrier_rests_on_an_extended_curve_in": "HSE06, DD-r²SCAN, HISS and r²SCAN", "barrier_on_the_curves_eV": {"HSE06": 1.12, "DD-r²SCAN": 1.33, "HISS": 1.17, "r²SCAN": 0.98}, "Marcus's_barrier_eV": {"HSE06": 0.87, "DD-r²SCAN": 1.04, "HISS": 0.93, "r²SCAN": 0.72}, "emitted_light_eV": {"HSE06": 0.47, "DD-r²SCAN": 0.53, "HISS": 0.51, "r²SCAN": 0.4}, "its_width_at_0_K_eV": {"HSE06": 0.09, "DD-r²SCAN": 0.09, "HISS": 0.09, "r²SCAN": 0.08}, "absorbed_light_that_frees_the_carrier_eV": {"HSE06": 0.59, "DD-r²SCAN": 0.66, "HISS": 0.64, "r²SCAN": 0.51}, "no_cross_section": "No usable electron–phonon coupling was obtained."}, "hole_capture": {"reaction": "Y_i(+1) + h⁺ → Y_i(+2)", "centre": "repulsive", "energy_released_eV": {"HSE06": 0.61, "DD-r²SCAN": 0.56, "HISS": 0.85, "r²SCAN": 0.32}, "barrier_rests_on_an_extended_curve_in": "HSE06, DD-r²SCAN, HISS and r²SCAN", "barrier_on_the_curves_eV": {"HSE06": 1.38, "DD-r²SCAN": 1.02, "HISS": "over 2.5", "r²SCAN": 0.33}, "Marcus's_barrier_eV": {"HSE06": 1.2, "DD-r²SCAN": 0.92, "HISS": 2.21, "r²SCAN": 0.33}, "emitted_light_eV": {"HSE06": 0.54, "DD-r²SCAN": 0.49, "HISS": 0.77, "r²SCAN": 0.27}, "its_width_at_0_K_eV": {"HSE06": 0.1, "DD-r²SCAN": 0.1, "HISS": 0.1, "r²SCAN": 0.09}, "absorbed_light_that_frees_the_carrier_eV": {"HSE06": 0.67, "DD-r²SCAN": 0.62, "HISS": 0.91, "r²SCAN": 0.37}, "doubts_on_the_cross_section": "In HSE06 the capture releases over three times its relaxation energy, where one vibration gives far too little, and other routes usually take over.", "direct_multiphonon_cross_section_at_300_K_cm²": {"HSE06": "under 1e-24", "DD-r²SCAN": "under 1e-24", "HISS": "under 1e-24", "r²SCAN": 1.7e-21}, "in_HSE06": {"coupling_eV_per_u½Å": 0.001, "coupling_taken_at": "Y_i(+2)", "Sommerfeld_factor_at_300_K": 0.042}}, "agreement_between_methods": {"the_level_lies": {"in the gap's upper half": "HSE06 and HISS", "in the gap's lower half": "DD-r²SCAN and r²SCAN"}, "the_lower_barrier_on_the_curves_is": {"the electron's": "HSE06 and HISS", "the hole's": "DD-r²SCAN and r²SCAN"}, "the_electron's_capture_is": {"inverted": "HSE06, DD-r²SCAN, HISS and r²SCAN"}, "the_hole's_capture_is": {"inverted": "HSE06, DD-r²SCAN, HISS and r²SCAN"}, "range_of_λ_among_the_hybrids_as_percent_of_its_mean": 9}, "atoms_in_HSE06": {"orbital_that_takes_the_carrier": "By Löwdin's projections at x = 0.5 and one k-point, which can make like atoms differ, it has 26% on Y1 (mostly d) and 12% on Si5 (mostly p), and 9% on the half of the atoms that is furthest from the defect.", "bonds_and_near_distances_that_change_most_Å_from_+2_to_+1": ["Si10–Y1 2.866 → 2.819", "Si8–Si1 2.543 → 2.496", "Si9–Si1 2.542 → 2.496", "Si6–Si2 2.515 → 2.472", "Si7–Si2 2.515 → 2.472", "Si3–Y1 2.602 → 2.565"], "columns": "atom | place at x = 0, in Å from the defect's middle | move to x = 1, in Å | moments at x = 0 and 1, in μB", "nearest_atoms": ["Y1 | 0.00 0.00 0.00 | 0.01 0.02 0.01 | 0.21 0.38", "Si1 | -1.47 -1.47 -1.47 | -0.01 0.03 -0.01 | 0.04 0.06", "Si2 | 1.49 -1.52 1.49 | 0.02 0.03 0.02 | 0.04 0.07", "Si3 | -1.52 1.49 1.49 | 0.03 0.02 -0.03 | 0.04 0.06", "Si4 | 1.49 1.49 -1.52 | -0.03 0.02 0.03 | 0.04 0.06", "Si5 | 0.02 2.83 0.02 | -0.01 0.05 -0.01 | 0.03 0.10", "Si6 | 0.02 0.02 2.83 | 0.01 -0.03 0.00 | 0.03 0.07", "Si7 | 2.83 0.02 0.02 | 0.00 -0.03 0.01 | 0.03 0.07", "Si8 | 0.03 0.03 -2.87 | -0.02 -0.02 0.01 | 0.07 0.10", "Si9 | -2.87 0.03 0.03 | 0.01 -0.02 -0.02 | 0.07 0.10", "Si10 | 0.03 -2.87 0.03 | 0.00 0.06 0.00 | 0.07 0.07"]}, "curves_in_HSE06": {"columns": "x | Q in u½Å | the cell's energy in eV above its own minimum, of Y_i(+2) | of Y_i(+1). Brackets mark a point that the curve leaves out, as one charge's electrons are changing their state there or before it, and a dash one that wasn't obtained.", "points": ["-6.08 | -5.41 | 2.586 | –", "-4.43 | -3.94 | 1.392 | –", "-2.91 | -2.59 | 0.602 | –", "-1.45 | -1.29 | 0.148 | (0.200)", "0.00 | 0.00 | 0.000 | 0.060", "0.25 | 0.22 | 0.004 | 0.034", "0.50 | 0.44 | 0.016 | 0.015", "0.75 | 0.67 | 0.037 | 0.004", "1.00 | 0.89 | 0.065 | 0.000", "2.52 | 2.24 | (0.246) | 0.159", "3.90 | 3.47 | – | 0.626", "5.23 | 4.65 | – | 1.413", "6.62 | 5.89 | – | 2.611"]}, "host_crystal": {"primitive_cell_Å": ["0.0000 2.7221 -2.7221", "-2.7221 -2.7221 0.0000", "0.0000 2.7221 2.7221"], "supercell_matrix": [[-3, -6, -3], [-3, 0, 3], [-3, 0, -3]], "nearest_image_Å": 16.3, "means_over_directions_in_HSE06": {"optical_permittivity": 11.22, "static_permittivity": 11.2}, "masses_of_one_band_and_valley_in_HSE06": {"electron": {"density_of_states": 0.32, "harmonic_mean": 0.26}, "hole": {"density_of_states": 0.57, "harmonic_mean": 0.22}}}, "notes_on_the_results": {"notes_with_values_in_HSE06_unless_they_name_another_method": ["Y_i(+1) has parallel spins that are shared among several atoms, which a hybrid's single determinant may favour too much.", "In the search for starts Y_i(+1) had another spin within 0.1 eV, so its spin is undecided."]}, "run_times": ["HSE06 relaxation and search for lower electronic states in our DFT code, 3 runs (217 atoms): 38 to 51 s each on one H200.", "HSE06 in our DFT code: both charges' relaxations, the points of both curves, and the searches for lower electronic states (217 atoms): 371 s on one H200.", "HSE06 relaxation of the perfect supercell, and band edges in the primitive cell, in our DFT code (216 atoms): 23 s on one H200.", "HSE06 electron–phonon couplings with the band edges in our DFT code (217 atoms): 317 s on one H200.", "DD-r²SCAN in our DFT code: both charges' relaxations, the points of both curves, and the searches for lower electronic states (217 atoms): 420 s on one H200.", "DD-r²SCAN relaxation of the perfect supercell, and band edges in the primitive cell, in our DFT code (216 atoms): 19 s on one H200.", "HISS in our DFT code: both charges' relaxations, the points of both curves, and the searches for lower electronic states (217 atoms): 387 s on one H200.", "HISS relaxation of the perfect supercell, and band edges in the primitive cell, in our DFT code (216 atoms): 29 s on one H100.", "r²SCAN in our DFT code: both charges' relaxations, the points of both curves, and the searches for lower electronic states (217 atoms): 4,301 s on 32 vCPUs (Intel Xeon).", "r²SCAN relaxation of the perfect supercell, and band edges in the primitive cell, in our DFT code (216 atoms): 36 s on 32 vCPUs (AMD EPYC)."]}